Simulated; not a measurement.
{"formula": "SiP2O7", "space_group": "P6_3/m", "property": "point defect", "of": {"defect": "C on O's site", "site": ["O", "12i", 0.0637, 0.3298, 0.086]}, "method": {"name": "r²SCAN supercell at one k-point, searched from several starting structures in PBEsol, corrected for its size, and set against HSE06's band edges", "program": "VASP 6.6.1, with our DFT code for the band edges and the permittivity, and pydefect 0.10.1 for the correction", "known_error": "Twenty-four acceptors' levels were 0.26 eV from measured ones on average, and mostly too deep; formation energies were 0.5 eV off for Schottky and Frenkel pairs, nearly all in halides, and a like calculation of neutral oxygen vacancies was 0.8 eV off."}, "notes": ["The remaining notes are on the crystal's structure and ground state.", "A real form can lie above another if it is made at high pressure or temperature. DFT can also misrank two forms, as r²SCAN puts rutile above anatase, and hcp Co above bcc.", "The gap in r²SCAN is typically 20 to 30% too narrow, by our tests."], "caution": "Some of these results are doubtful; see the notes after them.", "structure": {"cell": {"a": 4.718, "c": 12.032}, "sites": [["Si", "2b", 0, 0, 0], ["P", "4f", "1/3", "2/3", 0.12], ["O", "2c", "1/3", "2/3", 0.25], ["O", "12i", 0.0637, 0.3298, 0.086]], "relaxed_in": "r²SCAN", "starting_structure": "a measured one from the Crystallography Open Database"}, "values": {"host_band_gap_eV": 8.19, "stable_charges": null, "transition_levels": [{"charges": "+2/+1", "above_valence_band_eV": 1.94, "below_conduction_band_eV": 6.24}, {"charges": "+1/0", "above_valence_band_eV": null, "below_conduction_band_eV": null}, {"charges": "0/-1", "above_valence_band_eV": null, "below_conduction_band_eV": null}, {"charges": "-1/-2", "above_valence_band_eV": 4.38, "below_conduction_band_eV": 3.81}], "formation_energy_with_fermi_level_at_valence_band_top_eV": {"+2": -0.97, "+1": 0.97, "0": null, "-1": 9.31, "-2": 13.69}, "formation_energy_with_fermi_level_in_mid_gap_eV": null, "growth_for_these_energies": {"favours_the_defect": "most", "chemical_potentials_from_elements_at_0_K_eV": {"C": 0.0, "O": -3.14}, "in_equilibrium_with": ["elemental C", "elemental P", "solid Si₅O(PO₄)₆ from the Materials Project"]}, "unpaired_electrons": {"+2": 0, "+1": 1, "0": 0, "-1": 1, "-2": 0}}, "ground_state": {"method": "r²SCAN", "program": "our DFT code", "energy_above_hull_meV_per_atom": 6, "magnetic_order": "none"}, "notes_on_the_results": {"notes": ["Charges from +2 to −2 were calculated, in a supercell of 80 atoms whose images lie 9.4 Å apart. There, at one mean-value k-point, away from Γ, VASP relaxed 16 defect structures with PBEsol, and then, with r²SCAN, the best at each charge that the defect held. A relaxation stops, often at its first step in the second functional, once it is predicted to gain under 4 meV more in the first or 8 meV in the second, and that gain is counted. One that runs out of steps may have up to 50 meV left. The size correction (after Kumagai and Oba) uses a static permittivity of 5.6 to 6.1 by axis. Of two sites it is on the one that is lowest at a charge of −2, by 0.12 eV in PBEsol. Its other charges were started only there, and on another site its levels may differ.", "Aligned by the mean electrostatic potential, HSE06's valence-band top lies 0.90 eV below r²SCAN's, and its conduction-band bottom 0.32 eV above r²SCAN's, whose gap is 6.96 eV with the supercell's settings. Unless it is said below, a deep level stays put while those edges move, so its depth changes by that edge's shift.", "At a charge of −2, it has 2 P at 1.66 to 1.73 Å and 1 Si at 1.87 Å, where O had 1 P at 1.51 Å and 1 Si at 1.77 Å, and lies 0.4 Å off the site, and one P atom has moved 1.1 Å towards the defect's site. At a charge of −1, with one unpaired electron and 69% of the atoms' spin on one C, it has 2 P at 1.74 to 1.81 Å and 1 Si at 1.91 Å, where O had 1 P at 1.51 Å and 1 Si at 1.77 Å, and lies 0.4 Å off the site, and one P atom has moved 0.9 Å towards the defect's site. At a charge of +1, with one unpaired electron and 69% of the atoms' spin on one C, it has 1 O at 1.43 Å and 1 Si at 1.93 Å, where O had 1 P at 1.51 Å and 1 Si at 1.77 Å (of which 1 P is now 1.76 Å away), and lies 0.7 Å off the site, and one O atom has moved 0.8 Å towards the defect's site. At a charge of +2, it has 1 O at 1.31 Å and 1 Si at 1.96 Å, where O had 1 P at 1.51 Å and 1 Si at 1.77 Å (of which 1 P is now 1.86 Å away), and lies 0.8 Å off the site, and one O atom has moved 0.9 Å towards the defect's site.", "The following capture's numbers are only for information, and aren't settled, since the energy of one of its two charges isn't. At a charge of 0 the defect can capture an electron from the conduction-band bottom, which frees 4.13 eV. The atoms then move, by 13.6 amu^½ Å in mass-weighted distance, and give 4.39 eV to phonons, which is more than that, so it gives off no light. Of that relaxation, 0.58 eV is the correction for the cell's size, mostly for the ions' polarisation beyond it. The motion and its forces are only those within the cell. By the forces that set off that motion, the phonons' mean energy is 42 meV, and so the Huang–Rhys factor is 105. The two states' parabolas cross 0.00 eV up, which is the classical barrier to capture without light. Any error in HSE06's gap passes into these energies. This capture is at the level (0/−1), 4.05 eV above the valence-band top and 4.13 eV below the conduction-band bottom. That isn't among the levels above, since the state at a charge of 0 misses being stable by 0.11 eV where it comes nearest. In that state, it has 1 O at 1.55 Å, 1 P at 1.66 Å and 1 Si at 1.86 Å, where O had 1 P at 1.51 Å and 1 Si at 1.77 Å, and lies 0.7 Å off the site.", "The closed shell at a charge of 0 came out unstable beside a stable open one, from whose structure it wasn't started. So a lower form or spin of it may have been missed, and its energy and levels aren't settled. That charge may be the lowest in mid-gap, so the energy there isn't settled.", "These numbers aren't settled, and are only for information. The charges that came out stable are +2, +1, −1 and −2. With the Fermi level at the valence-band top, the formation energy came out at 5.25 eV at a charge of 0. Counted from the valence-band top, the runs put the level (+1/−1) at 4.17 eV. In mid-gap the formation energy came out at 5.07 eV.", "O₂ is taken as no richer than at 1000 K and 1 bar, and all else is at 0 K. With the Fermi level less than 0.48 eV above the valence-band top, or less than 1.34 eV below the conduction-band bottom, its energy is below zero, so it would form until it had pushed the Fermi level back.", "Only the nearest neighbours are listed, so longer bonds may be left out. HSE06 often makes so wide a gap too narrow, by a few tenths of an eV or, in the widest, by over 2 eV, so levels may lie further from one edge or both than is given, and one just inside the true gap may be missed. The edges' error also passes into the formation energies of charged states, and of those with a shallow or localised carrier.", "The remaining notes are on the crystal's structure and ground state.", "The crystal's relaxation began in space group P6_3 with 20 atoms in the primitive cell, and ended within 0.03 Å of the higher symmetry of space group P6_3/m.", "The crystal lies 6 meV per atom above another structure of this formula, a measured one (COD 8103663) in space group P2_1/c."]}, "run_times": {"this_property": ["Our DFT code, r²SCAN single point (20 atoms, 50 k-points): 8 s on 4 vCPUs (AMD EPYC).", "Our DFT code, HSE06 single point with band energies (20 atoms, 32 k-points, bands at 1 k-point): 27 s on 16 vCPUs (AMD EPYC).", "Our DFT code, r²SCAN single point with band energies (20 atoms, 108 k-points, bands at 4 k-points): 10 s on 4 vCPUs (AMD EPYC).", "Our DFT code, r²SCAN DFPT Γ-point phonons, permittivity and Born charges with their ground state (20 atoms, 50 k-points, further k-points of its own for the field's response): 24 s on 16 vCPUs (AMD EPYC).", "pydefect, finite-size charge corrections, 19 runs: 2 to 4 s each on 4 vCPUs (AMD EPYC), summing to 51 s.", "Its runs, timed or not, include those on the perfect crystal, and any on an element, but not those behind its hull of competing phases."]}}